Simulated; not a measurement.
{"formula": "BaCo2Ge2", "space_group": "I4/mmm", "property": "Bader charges", "method": {"name": "r²SCAN, with Bader's analysis of the density", "program": "our DFT code", "known_error": "In our tests on over 100 crystals, our DFT code's and VASP's mean charges of an element differed by 0.01 e in the median, and by about 0.3 e at most, in perchlorates, where our DFT code's match a calculation with all the electrons."}, "notes": ["A Bader charge is not an oxidation state: in a salt it's usually smaller, and in an alloy it also counts how the atoms share the space.", "Our own script averages the atoms' charges, and gives any maximum of the density on a bond between two like atoms of a non-metal or metalloid to those atoms.", "Electrons between the atoms, as in an electride, count as an atom's unless the density has a maximum there.", "The remaining notes are on the crystal's structure and ground state.", "r²SCAN puts the magnetic metals Cr, Fe and Co too low in energy beside many of their compounds, so one that has been made can seem unstable, most of all where that element is among its competing phases.", "r²SCAN can give a metal moments that are too large, or that the real one lacks, and can choose the wrong order."], "caution": "The crystal's structure or ground state is in some doubt; see the notes after the results.", "values": {"mean_charges_e": {"Ba": 1.28, "Co": -0.09, "Ge": -0.55}, "mean_basin_volumes_Å3": {"Ba": 26.1, "Co": 14.8, "Ge": 22.6}}, "structure": {"cell": {"a": 4.106, "c": 11.968}, "sites": [["Ba", "2a", 0, 0, 0], ["Co", "4d", 0, 0.5, 0.25], ["Ge", "4e", 0, 0, 0.3439]], "relaxed_in": "r²SCAN", "starting_structure": "a calculated one from the Materials Project"}, "ground_state": {"method": "r²SCAN", "program": "our DFT code", "energy_above_hull_meV_per_atom": 53, "magnetic_order": "antiferromagnetic"}, "notes_on_the_results": {"notes": ["The remaining notes are on the crystal's structure and ground state.", "In its magnetic order, a distortion strains the crystal by up to 0.6%, which is averaged out in the structure that is given."]}, "run_times": {"this_property": ["Our DFT code, r²SCAN single point with Bader charges (10 atoms, 512 k-points, spin-polarised): 3.9 min on 16 vCPUs (AMD EPYC)."]}}